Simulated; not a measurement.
{"material": "Cr(110) on Ni₂Si(101) (Co₂Si structure)", "family": "metal films on silicides and a germanide", "design": {"metal": "Cr(110)", "substrate": "Ni2Si(101)"}, "interface": "Cr(110) on Ni₂Si(101) (Co₂Si structure)", "metal_structure": "bcc", "model": "A clean film on a clean face, at 0 K. It is strained to a common cell with at least six of its atoms to a layer, and never to a smaller one or a multiple of that, even where the two lattices match, so it usually meets the face at many different sites. The work of adhesion is the work to part them, or twice the metal's surface energy if that is less. The contact angle follows from it by the Young–Dupré equation.", "method": "r²SCAN+rVV10 with PAW at 450 eV, in our DFT code. The learned potential PET-MAD searched for the face's reconstruction and the film's placing, and DFT relaxed the lowest that it found, with the ceramic's lower half held and the film's outer layers rigid. There is no dipole correction. Each material's crystal and surface energy, and an insulator's band edges, were calculated once beforehand, and aren't among this design's timed runs.", "check_against_measurements": {"summary": "No measurement of wetting was found for these crystals, so the values are unchecked. On insulating oxides and halides, the same method's changes were 0.73 J/m² off, against 0.84 for predicting none.", "properties": {}}, "warnings": ["This method makes chromium far too magnetic, with 2.4 to 2.8 μB inside test films and a lattice constant of 2.945 Å in our DFT code, and 2.7 μB and 2.950 Å for the crystal in VASP, against a measured 0.62 μB and 2.884 Å (as quoted by Harris-Lee et al. 2021, arXiv:2103.02532). Held nonmagnetic, in cells of other strains, its surface energy was a quarter higher, and its work to part about 0.1 J/m² higher on three oxides and 1.0 higher on one nitride. So its values needn't be real chromium's.", "The pair was screened for reactions by a potential with no spin, which can miss this metal's."], "work_of_adhesion_J_per_m2": 4.22, "work_to_part_J_per_m2": 4.22, "work_to_part_before_sides_relax_J_per_m2": 4.83, "work_to_part_by_PET_MAD_J_per_m2": 4.39, "given_back_as_sides_relax_J_per_m2": {"film": 0.1, "ceramic": 0.5}, "contact_angle_degrees": 70, "metal_surface_energy_J_per_m2": 3.13, "ceramic_surface_energy_mean_of_both_faces_J_per_m2": 2.36, "first_layer_above_highest_ceramic_atom_angstrom": 1.65, "first_layer_to_nearest_ceramic_atom": {"Cr–Si": {"least_angstrom": 2.34, "mean_angstrom": 2.72, "film_atoms": 16, "film_atoms_near_the_least": 11, "near_means_within_angstrom": 0.35}, "Cr–Ni": {"least_angstrom": 2.44, "mean_angstrom": 2.56, "film_atoms": 16, "film_atoms_near_the_least": 15, "near_means_within_angstrom": 0.35}}, "in_the_top_angstrom_of_a_cell_of_the_bare_face": "2 Si and 3 Ni", "area_angstrom2": 94.7, "film_principal_strains": [0.026, -0.0595], "angle_as_laid_between_film_shortest_in_plane_bond_and_face_shortest_repeat_degrees": 57.0, "k_mesh": [3, 3, 1], "crystals": ["Ni₂Si is indexed in Pnma, with a = 4.908 Å, b = 3.693 Å, c = 6.997 Å, as DFT relaxed it. It started from the Crystallography Open Database's entry 2310985, which PET-MAD relaxed first."], "structure_relaxed_by_PET_MAD": {"cell_angstrom": [[-8.547, 0.0, 0.0], [0.0, -11.08, 0.0], [0.0, 0.0, 29.71]], "elements": ["Si", "Si", "Si", "Ni", "Ni", "Ni", "Ni", "Ni", "Ni", "Ni", "Ni", "Ni", "Si", "Si", "Si", "Ni", "Ni", "Ni", "Ni", "Ni", "Ni", "Si", "Si", "Si", "Ni", "Ni", "Ni", "Ni", "Ni", "Ni", "Ni", "Ni", "Ni", "Si", "Si", "Si", "Si", "Si", "Si", "Ni", "Ni", "Ni", "Ni", "Ni", "Ni", "Ni", "Ni", "Ni", "Si", "Si", "Si", "Ni", "Ni", "Ni", "Ni", "Ni", "Ni", "Si", "Si", "Si", "Ni", "Ni", "Ni", "Ni", "Ni", "Ni", "Ni", "Ni", "Ni", "Si", "Si", "Si", "Si", "Si", "Si", "Ni", "Ni", "Ni", "Ni", "Ni", "Ni", "Ni", "Ni", "Ni", "Si", "Si", "Si", "Ni", "Ni", "Ni", "Ni", "Ni", "Ni", "Si", "Si", "Si", "Ni", "Ni", "Ni", "Ni", "Ni", "Ni", "Ni", "Ni", "Ni", "Si", "Si", "Si", "Cr", "Cr", "Cr", "Cr", "Cr", "Cr", "Cr", "Cr", "Cr", "Cr", "Cr", "Cr", "Cr", "Cr", "Cr", "Cr", "Cr", "Cr", "Cr", "Cr", "Cr", "Cr", "Cr", "Cr", "Cr", "Cr", "Cr", "Cr", "Cr", "Cr", "Cr", "Cr", "Cr", "Cr", "Cr", "Cr", "Cr", "Cr", "Cr", "Cr", "Cr", "Cr", "Cr", "Cr", "Cr", "Cr", "Cr", "Cr", "Cr", "Cr", "Cr", "Cr", "Cr", "Cr", "Cr", "Cr", "Cr", "Cr", "Cr", "Cr", "Cr", "Cr", "Cr", "Cr"], "positions_angstrom": [[-4.565, -6.465, 5.5], [-4.565, -2.772, 5.5], [-4.565, -10.158, 5.5], [-2.954, -4.619, 5.728], [-2.954, -0.926, 5.728], [-2.954, -8.312, 5.728], [-6.806, -6.465, 6.047], [-6.806, -2.772, 6.047], [-6.806, -10.158, 6.047], [-0.358, -4.619, 5.968], [-0.358, -0.926, 5.968], [-0.358, -8.312, 5.968], [-1.615, -6.465, 5.98], [-1.615, -2.772, 5.98], [-1.615, -10.159, 5.98], [-5.164, -4.618, 6.659], [-5.164, -0.925, 6.659], [-5.164, -8.312, 6.659], [-3.466, -6.464, 7.516], [-3.466, -2.771, 7.516], [-3.466, -10.158, 7.516], [-7.253, -4.617, 7.457], [-7.253, -0.924, 7.457], [-7.253, -8.311, 7.457], [-0.068, -6.464, 7.761], [-0.068, -2.771, 7.761], [-0.068, -10.157, 7.761], [-1.872, -4.617, 7.993], [-1.872, -0.924, 7.993], [-1.872, -8.31, 7.993], [-5.942, -6.464, 8.396], [-5.942, -2.771, 8.396], [-5.942, -10.157, 8.396], [-4.159, -4.617, 8.668], [-4.159, -0.924, 8.668], [-4.159, -8.31, 8.668], [-1.65, -6.463, 9.381], [-1.65, -2.77, 9.381], [-1.65, -10.157, 9.381], [-8.43, -4.617, 9.55], [-8.43, -0.924, 9.55], [-8.43, -8.31, 9.55], [-3.958, -6.463, 10.061], [-3.958, -2.77, 10.061], [-3.958, -10.157, 10.061], [-5.89, -4.617, 10.109], [-5.89, -0.924, 10.109], [-5.89, -8.31, 10.109], [-7.248, -6.463, 10.306], [-7.248, -2.77, 10.306], [-7.248, -10.156, 10.306], [-2.325, -4.616, 10.574], [-2.325, -0.923, 10.574], [-2.325, -8.31, 10.574], [-0.681, -6.476, 11.424], [-0.68, -2.757, 11.424], [-0.661, -10.154, 11.428], [-4.3, -4.614, 11.783], [-4.307, -0.921, 11.793], [-4.306, -8.31, 11.792], [-5.659, -6.458, 12.001], [-5.661, -2.771, 12.0], [-5.63, -10.156, 12.007], [-7.549, -4.616, 12.01], [-7.566, -0.924, 12.016], [-7.565, -8.304, 12.016], [-3.057, -6.514, 12.363], [-3.058, -2.717, 12.365], [-2.96, -10.157, 12.307], [-1.279, -4.616, 12.622], [-1.341, -0.898, 12.667], [-1.343, -8.331, 12.669], [-7.311, -6.493, 13.597], [-7.317, -2.734, 13.592], [-7.433, -10.154, 13.447], [-5.66, -4.613, 13.802], [-5.704, -0.993, 13.785], [-5.7, -8.239, 13.782], [-1.221, -6.424, 13.988], [-1.221, -2.806, 13.987], [-1.412, -10.15, 14.25], [-3.155, -4.617, 13.944], [-3.038, -0.956, 14.233], [-3.043, -8.269, 14.233], [-4.39, -6.424, 14.541], [-4.383, -2.801, 14.541], [-4.292, -10.155, 14.08], [-8.087, -4.614, 14.459], [-8.298, -0.867, 14.451], [-8.292, -8.36, 14.45], [-6.209, -6.022, 16.044], [-6.214, -3.195, 16.031], [-6.035, -10.151, 15.372], [-1.563, -4.609, 15.542], [-1.595, -0.598, 16.156], [-1.594, -8.619, 16.154], [-2.633, -6.544, 16.135], [-2.635, -2.672, 16.135], [-3.381, -10.15, 16.167], [-4.162, -4.608, 16.199], [-4.672, -1.159, 16.148], [-4.67, -8.058, 16.151], [-0.19, -6.686, 16.224], [-0.196, -2.537, 16.226], [0.219, -10.151, 16.217], [-7.877, -4.609, 16.646], [-6.899, -1.004, 16.265], [-6.895, -8.216, 16.264], [-10.152, -1.898, 18.306], [-14.403, -1.824, 18.32], [-10.156, -4.608, 17.938], [-14.393, -4.607, 18.223], [-10.148, -7.322, 18.305], [-14.404, -7.393, 18.32], [-10.163, -10.15, 18.164], [-14.496, -10.148, 17.941], [-12.18, -0.47, 18.212], [-8.156, -0.482, 18.259], [-12.393, -3.196, 18.2], [-7.866, -3.156, 18.417], [-12.399, -6.027, 18.197], [-7.871, -6.064, 18.418], [-12.178, -8.752, 18.214], [-8.159, -8.738, 18.257], [-12.279, -1.842, 20.183], [-8.008, -1.826, 20.216], [-12.275, -4.61, 20.114], [-8.003, -4.609, 20.199], [-12.279, -7.378, 20.182], [-8.008, -7.393, 20.217], [-12.295, -10.149, 20.106], [-8.027, -10.149, 20.14], [-10.165, -0.461, 20.19], [-14.421, -0.437, 20.117], [-10.162, -3.234, 20.154], [-14.384, -3.219, 20.226], [-10.162, -5.985, 20.154], [-14.385, -6.002, 20.227], [-10.163, -8.759, 20.19], [-14.422, -8.783, 20.115], [-10.147, -1.84, 22.128], [-14.421, -1.84, 22.128], [-10.147, -4.61, 22.128], [-14.421, -4.61, 22.128], [-10.147, -7.38, 22.128], [-14.421, -7.38, 22.128], [-10.147, -10.15, 22.128], [-14.421, -10.15, 22.128], [-12.284, -0.455, 22.128], [-8.011, -0.455, 22.128], [-12.284, -3.225, 22.128], [-8.011, -3.225, 22.128], [-12.284, -5.995, 22.128], [-8.011, -5.995, 22.128], [-12.284, -8.765, 22.128], [-8.011, -8.765, 22.128], [-12.284, -1.84, 24.21], [-8.011, -1.84, 24.21], [-12.284, -4.61, 24.21], [-8.011, -4.61, 24.21], [-12.284, -7.38, 24.21], [-8.011, -7.38, 24.21], [-12.284, -10.15, 24.21], [-8.011, -10.15, 24.21], [-10.147, -0.455, 24.21], [-14.421, -0.455, 24.21], [-10.147, -3.225, 24.21], [-14.421, -3.225, 24.21], [-10.147, -5.995, 24.21], [-14.421, -5.995, 24.21], [-10.147, -8.765, 24.21], [-14.421, -8.765, 24.21]]}, "structure_relaxed_by_DFT": {"cell_angstrom": [[-8.547, 0.0, 0.0], [0.0, -11.08, 0.0], [0.0, 0.0, 29.71]], "elements": ["Si", "Si", "Si", "Ni", "Ni", "Ni", "Ni", "Ni", "Ni", "Ni", "Ni", "Ni", "Si", "Si", "Si", "Ni", "Ni", "Ni", "Ni", "Ni", "Ni", "Si", "Si", "Si", "Ni", "Ni", "Ni", "Ni", "Ni", "Ni", "Ni", "Ni", "Ni", "Si", "Si", "Si", "Si", "Si", "Si", "Ni", "Ni", "Ni", "Ni", "Ni", "Ni", "Ni", "Ni", "Ni", "Si", "Si", "Si", "Ni", "Ni", "Ni", "Ni", "Ni", "Ni", "Si", "Si", "Si", "Ni", "Ni", "Ni", "Ni", "Ni", "Ni", "Ni", "Ni", "Ni", "Si", "Si", "Si", "Si", "Si", "Si", "Ni", "Ni", "Ni", "Ni", "Ni", "Ni", "Ni", "Ni", "Ni", "Si", "Si", "Si", "Ni", "Ni", "Ni", "Ni", "Ni", "Ni", "Si", "Si", "Si", "Ni", "Ni", "Ni", "Ni", "Ni", "Ni", "Ni", "Ni", "Ni", "Si", "Si", "Si", "Cr", "Cr", "Cr", "Cr", "Cr", "Cr", "Cr", "Cr", "Cr", "Cr", "Cr", "Cr", "Cr", "Cr", "Cr", "Cr", "Cr", "Cr", "Cr", "Cr", "Cr", "Cr", "Cr", "Cr", "Cr", "Cr", "Cr", "Cr", "Cr", "Cr", "Cr", "Cr", "Cr", "Cr", "Cr", "Cr", "Cr", "Cr", "Cr", "Cr", "Cr", "Cr", "Cr", "Cr", "Cr", "Cr", "Cr", "Cr", "Cr", "Cr", "Cr", "Cr", "Cr", "Cr", "Cr", "Cr", "Cr", "Cr", "Cr", "Cr", "Cr", "Cr", "Cr", "Cr"], "positions_angstrom": [[-4.565, -6.465, 5.5], [-4.565, -2.772, 5.5], [-4.565, -10.158, 5.5], [-2.954, -4.619, 5.728], [-2.954, -0.926, 5.728], [-2.954, -8.312, 5.728], [-6.806, -6.465, 6.047], [-6.806, -2.772, 6.047], [-6.806, -10.158, 6.047], [-0.358, -4.619, 5.968], [-0.358, -0.926, 5.968], [-0.358, -8.312, 5.968], [-1.615, -6.465, 5.98], [-1.615, -2.772, 5.98], [-1.615, -10.159, 5.98], [-5.164, -4.618, 6.659], [-5.164, -0.925, 6.659], [-5.164, -8.312, 6.659], [-3.466, -6.464, 7.516], [-3.466, -2.771, 7.516], [-3.466, -10.158, 7.516], [-7.253, -4.617, 7.457], [-7.253, -0.924, 7.457], [-7.253, -8.311, 7.457], [-0.068, -6.464, 7.761], [-0.068, -2.771, 7.761], [-0.068, -10.157, 7.761], [-1.872, -4.617, 7.993], [-1.872, -0.924, 7.993], [-1.872, -8.31, 7.993], [-5.942, -6.464, 8.396], [-5.942, -2.771, 8.396], [-5.942, -10.157, 8.396], [-4.159, -4.617, 8.668], [-4.159, -0.924, 8.668], [-4.159, -8.31, 8.668], [-1.65, -6.463, 9.381], [-1.65, -2.77, 9.381], [-1.65, -10.157, 9.381], [-8.43, -4.617, 9.55], [-8.43, -0.924, 9.55], [-8.43, -8.31, 9.55], [-3.958, -6.463, 10.061], [-3.958, -2.77, 10.061], [-3.958, -10.157, 10.061], [-5.89, -4.617, 10.109], [-5.89, -0.924, 10.109], [-5.89, -8.31, 10.109], [-7.248, -6.463, 10.306], [-7.248, -2.77, 10.306], [-7.248, -10.156, 10.306], [-2.325, -4.616, 10.574], [-2.325, -0.923, 10.574], [-2.325, -8.31, 10.574], [-0.686, -6.476, 11.409], [-0.686, -2.756, 11.41], [-0.662, -10.155, 11.419], [-4.304, -4.616, 11.756], [-4.313, -0.924, 11.761], [-4.312, -8.309, 11.761], [-5.664, -6.456, 11.982], [-5.664, -2.775, 11.982], [-5.631, -10.156, 11.994], [-7.568, -4.616, 11.993], [-7.584, -0.929, 11.995], [-7.583, -8.302, 11.995], [-3.071, -6.509, 12.362], [-3.072, -2.723, 12.364], [-2.979, -10.156, 12.296], [-1.285, -4.616, 12.591], [-1.344, -0.9, 12.642], [-1.344, -8.331, 12.642], [-7.3, -6.495, 13.579], [-7.304, -2.735, 13.576], [-7.428, -10.156, 13.424], [-5.656, -4.615, 13.751], [-5.694, -0.991, 13.743], [-5.692, -8.242, 13.74], [-1.198, -6.423, 13.95], [-1.199, -2.809, 13.949], [-1.405, -10.153, 14.193], [-3.151, -4.617, 13.933], [-3.044, -0.968, 14.185], [-3.047, -8.261, 14.184], [-4.397, -6.422, 14.523], [-4.393, -2.807, 14.523], [-4.276, -10.156, 14.086], [-8.101, -4.616, 14.423], [-8.296, -0.866, 14.419], [-8.293, -8.363, 14.419], [-6.224, -6.031, 15.984], [-6.227, -3.193, 15.975], [-6.045, -10.153, 15.327], [-1.568, -4.612, 15.522], [-1.57, -0.617, 16.078], [-1.57, -8.608, 16.076], [-2.608, -6.539, 16.088], [-2.608, -2.685, 16.092], [-3.314, -10.152, 16.118], [-4.202, -4.611, 16.15], [-4.663, -1.151, 16.108], [-4.662, -8.075, 16.109], [-0.166, -6.675, 16.189], [-0.168, -2.552, 16.189], [0.216, -10.153, 16.2], [-7.84, -4.612, 16.597], [-6.879, -1.006, 16.201], [-6.878, -8.22, 16.2], [-10.117, -1.886, 18.298], [-14.398, -1.814, 18.309], [-10.138, -4.612, 18.03], [-14.398, -4.612, 18.262], [-10.118, -7.338, 18.296], [-14.4, -7.41, 18.309], [-10.128, -10.152, 18.195], [-14.439, -10.152, 17.938], [-12.17, -0.47, 18.208], [-8.093, -0.488, 18.283], [-12.345, -3.206, 18.186], [-7.912, -3.186, 18.446], [-12.346, -6.019, 18.184], [-7.913, -6.037, 18.446], [-12.17, -8.755, 18.209], [-8.094, -8.736, 18.282], [-12.264, -1.842, 20.334], [-7.993, -1.832, 20.393], [-12.259, -4.612, 20.293], [-7.993, -4.612, 20.389], [-12.264, -7.381, 20.333], [-7.994, -7.392, 20.393], [-12.27, -10.152, 20.286], [-7.996, -10.151, 20.31], [-10.14, -0.454, 20.346], [-14.399, -0.442, 20.303], [-10.145, -3.232, 20.33], [-14.377, -3.225, 20.372], [-10.145, -5.991, 20.329], [-14.377, -5.999, 20.372], [-10.14, -8.769, 20.346], [-14.4, -8.781, 20.304], [-10.13, -1.842, 22.433], [-14.403, -1.842, 22.433], [-10.13, -4.612, 22.433], [-14.403, -4.612, 22.433], [-10.13, -7.381, 22.433], [-14.403, -7.381, 22.433], [-10.13, -10.151, 22.433], [-14.403, -10.151, 22.433], [-12.266, -0.457, 22.433], [-7.993, -0.457, 22.433], [-12.266, -3.226, 22.433], [-7.993, -3.226, 22.433], [-12.266, -5.996, 22.433], [-7.993, -5.996, 22.433], [-12.266, -8.766, 22.433], [-7.993, -8.766, 22.433], [-12.266, -1.842, 24.515], [-7.993, -1.842, 24.515], [-12.266, -4.612, 24.515], [-7.993, -4.612, 24.515], [-12.266, -7.381, 24.515], [-7.993, -7.381, 24.515], [-12.266, -10.151, 24.515], [-7.993, -10.151, 24.515], [-10.13, -0.457, 24.515], [-14.403, -0.457, 24.515], [-10.13, -3.226, 24.515], [-14.403, -3.226, 24.515], [-10.13, -5.996, 24.515], [-14.403, -5.996, 24.515], [-10.13, -8.766, 24.515], [-14.403, -8.766, 24.515]]}, "run_times": ["search of a film's placings with PET-MAD (172 atoms): 212 s on 16 vCPUs (AMD EPYC).", "r²SCAN+rVV10 relaxation of a slab in our DFT code (172 atoms): 1,042 s on 60 vCPUs (Intel Xeon).", "r²SCAN+rVV10 relaxation of a slab in our DFT code, 6 runs (64 to 108 atoms): 45 to 1,589 s each on 16 vCPUs (AMD EPYC, Intel Xeon)."]}